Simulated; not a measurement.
{"formula": "GaSnF5", "space_group": "C2/c", "property": "lattice thermal conductivity", "of": {"temperature_K": 300}, "method": {"name": "harmonic phonons by finite displacements in r²SCAN", "program": "Our DFT code for the forces and phonopy 4.13 for the interpolation, with our own scripts for the force constants and sums", "known_error": "In our tests of r²SCAN, 11 of 136 crystals with a measured structure had an imaginary mode, and in 7 crystals whose lowest mode was at 20i to 73i cm⁻¹, VASP's lay within 9 cm⁻¹ of it."}, "notes": ["The values leave out spin–orbit coupling.", "The remaining notes are on the crystal's structure and ground state.", "The gap of a halide in r²SCAN is typically 25 to 35% too narrow, by our tests."], "caution": "Some of these results are doubtful; see the notes after them.", "values": {"conductivity_W_per_m_K": null}, "structure": {"cell": {"a": 7.309, "b": 7.459, "c": 7.27, "beta": 98.74}, "sites": [["Ga", "4a", 0, 0, 0], ["Sn", "4e", 0, 0.547, 0.25], ["F", "4e", 0, 0.0852, 0.25], ["F", "8f", 0.082, 0.2308, 0.5953], ["F", "8f", 0.2461, 0.0678, 0.0111]], "relaxed_in": "r²SCAN", "starting_structure": "a calculated one from the Alexandria database"}, "ground_state": {"method": "r²SCAN", "program": "our DFT code", "energy_above_hull_meV_per_atom": 20, "magnetic_order": "none"}, "notes_on_the_results": {"notes": ["No conductivity was calculated, since the Boltzmann equation needs every phonon to be real.", "There are imaginary modes at 2 of the 6 wavevectors that were calculated. The lowest calculated mode is 71i cm⁻¹ at Γ. It has 98% of its kinetic energy on F. F moves furthest. So the crystal would distort at 0 K, unless zero-point motion prevents it. Heat can make such a structure stable, which harmonic phonons can't show.", "The remaining notes are on the crystal's structure and ground state.", "The crystal's relaxation moved far from the starting structure."]}, "run_times": {"this_property": ["Our DFT code, r²SCAN single point, 27 runs (14 atoms, 64 k-points): 13 to 20 s each on 4 vCPUs (AMD EPYC), summing to 7.5 min.", "Our DFT code, r²SCAN single point, 80 runs (28 atoms, 32 k-points): 8 to 16 s each on 16 vCPUs (AMD EPYC), summing to 15 min.", "Our DFT code, r²SCAN DFPT permittivity and Born charges with their ground state (14 atoms, 50 k-points, further k-points of its own for the field's response): 14 s on 16 vCPUs (AMD EPYC).", "phonopy, phonon spectrum and thermal properties from given force constants (14 atoms): 4 s on 4 vCPUs (AMD EPYC).", "phonopy, phonon density of states from given force constants (14 atoms): 2 s on 4 vCPUs (AMD EPYC).", "Together these used 4.6 vCPU-hours."]}}